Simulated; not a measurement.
{"formula": "Fe6GeSi", "space_group": "P4/mmm", "property": "shifts of the vibrations at Γ with pressure", "method": {"name": "harmonic modes at Γ, from force constants by displacements in r²SCAN, in cells with 2% less and more volume, with the shape and atoms relaxed, in the same magnetic order", "program": "The DFT code, with our own scripts for the modes and their slopes", "known_error": "In our only test on a metal, Sb, the slope was nearly twice the measured one, while in 14 insulators without moments, half of 62 measured slopes, all under 10 cm⁻¹ per GPa, were met within 0.4."}, "notes": ["A Grüneisen parameter is −d ln ν/d ln V, and a slope is that times the frequency over the bulk modulus, both at zero pressure and 0 K.", "In our tests, two codes' Grüneisen parameters differed by up to 0.15 for lines above 170 cm⁻¹, and mostly by up to 0.4 for those from 90 to 150, and none under 90 was compared. For a line near 90 cm⁻¹ that pressure softens fast, they were −5.9 and −4.4.", "In our tests on 20 non-magnetic metals in r²SCAN, 1.5 times the k-points along each axis changed the highest line's Grüneisen parameter by 3% or less in 18, and by 10 and 14% in the other two.", "The k-points can move a metal's low modes far: in our tests a denser mesh raised one by half in one metal, and made a large imaginary one real in another.", "The remaining notes are on the crystal's structure and ground state.", "r²SCAN puts the magnetic metals Cr, Fe and Co too low in energy beside many of their compounds, so one that has been made can seem unstable, most of all where that element is among its competing phases.", "r²SCAN can give a metal moments that are too large, or that the real one lacks, and can choose the wrong order."], "caution": "Some of these results are doubtful; see the notes after them.", "structure": {"cell": {"a": 4.167, "c": 5.363}, "sites": [["Fe", "1a", 0, 0, 0], ["Fe", "1d", 0.5, 0.5, 0.5], ["Fe", "4i", 0, 0.5, 0.2419], ["Ge", "1b", 0, 0, 0.5], ["Si", "1c", 0.5, 0.5, 0]], "relaxed_in": "r²SCAN", "starting_structure": "a calculated one from the Open Quantum Materials Database"}, "values": {"highest_mode_slope_cm-1_per_GPa": 3.9, "highest_mode_gruneisen_parameter": 1.68, "least_gruneisen_parameter_of_modes_from_50_cm-1": null, "modes": [{"frequency_cm-1": 93, "symmetry": "Eu", "allowed_in": "infrared", "gruneisen_parameter": 4.2, "slope_cm-1_per_GPa": 2.6, "kinetic_energy_and_motion": "Fe 68%, Ge 21%"}, {"frequency_cm-1": 187, "symmetry": "Eu", "allowed_in": "infrared", "gruneisen_parameter": 2.33, "slope_cm-1_per_GPa": 3.0, "kinetic_energy_and_motion": "Fe 55%, Ge 44%; stretches Fe–Ge"}, {"frequency_cm-1": 193, "symmetry": "A2u", "allowed_in": "infrared", "gruneisen_parameter": 1.29, "slope_cm-1_per_GPa": 1.7, "kinetic_energy_and_motion": "Ge 62%, Fe 27%; stretches Fe–Ge"}, {"frequency_cm-1": 211, "symmetry": "B1g", "allowed_in": "Raman", "gruneisen_parameter": 1.98, "slope_cm-1_per_GPa": 2.9, "kinetic_energy_and_motion": "Fe 100%"}, {"frequency_cm-1": 215, "symmetry": "Eg", "allowed_in": "Raman", "gruneisen_parameter": 1.33, "slope_cm-1_per_GPa": 1.9, "kinetic_energy_and_motion": "Fe 100%"}, {"frequency_cm-1": 220, "symmetry": "B2u", "allowed_in": "neither Raman nor infrared", "gruneisen_parameter": 2.51, "slope_cm-1_per_GPa": 3.8, "kinetic_energy_and_motion": "Fe 100%"}, {"frequency_cm-1": 222, "symmetry": "A1g", "allowed_in": "Raman", "gruneisen_parameter": null, "slope_cm-1_per_GPa": null, "kinetic_energy_and_motion": "Fe 100%"}, {"frequency_cm-1": 223, "symmetry": "Eu", "allowed_in": "infrared", "gruneisen_parameter": 2.26, "slope_cm-1_per_GPa": 3.4, "kinetic_energy_and_motion": "Fe 74%, Si 26%"}, {"frequency_cm-1": 238, "symmetry": "Eg", "allowed_in": "Raman", "gruneisen_parameter": 1.43, "slope_cm-1_per_GPa": 2.3, "kinetic_energy_and_motion": "Fe 100%"}, {"frequency_cm-1": 262, "symmetry": "A2u", "allowed_in": "infrared", "gruneisen_parameter": 1.08, "slope_cm-1_per_GPa": 1.9, "kinetic_energy_and_motion": "Fe 81%, Ge 18%; stretches Fe–Ge"}, {"frequency_cm-1": 287, "symmetry": "A2u", "allowed_in": "infrared", "gruneisen_parameter": 0.28, "slope_cm-1_per_GPa": 0.6, "kinetic_energy_and_motion": "Fe 84%; stretches Fe–Ge and Fe–Si"}, {"frequency_cm-1": 307, "symmetry": "Eu", "allowed_in": "infrared", "gruneisen_parameter": 1.77, "slope_cm-1_per_GPa": 3.7, "kinetic_energy_and_motion": "Fe 79%, Ge 17%; stretches Fe–Ge"}, {"frequency_cm-1": 313, "symmetry": "A2u", "allowed_in": "infrared", "gruneisen_parameter": 1.19, "slope_cm-1_per_GPa": 2.5, "kinetic_energy_and_motion": "Si 68%, Fe 32%; stretches Fe–Si"}, {"frequency_cm-1": 338, "symmetry": "Eu", "allowed_in": "infrared", "gruneisen_parameter": 1.68, "slope_cm-1_per_GPa": 3.9, "kinetic_energy_and_motion": "Si 53%, Fe 47%; stretches Fe–Si"}], "bulk_modulus_GPa": 147, "percent_change_of_axes_for_1_percent_of_volume": {"a": 0.59, "c": -0.18}}, "ground_state": {"method": "r²SCAN", "program": "dft", "energy_above_hull_meV_per_atom": 40, "magnetic_order": "ferromagnetic"}, "notes_on_the_results": {"notes": ["The line at 222 cm⁻¹ moves too unevenly on the two sides to have a single slope. Squeezing and stretching give Grüneisen parameters of 2.64 and 0.18. Any other figure for such a line is the mean of the two sides', and counts as no value.", "If it's really a metal, free electrons largely hide the infrared lines.", "A separate calculation of its harmonic spectrum, by frozen waves, found no imaginary mode at its own wavevectors.", "The remaining notes are on the crystal's structure and ground state.", "Another structure of this formula, one built by analogy with a form of Ni₆GeSi, in space group P4/mmm too but with its atoms arranged differently, lies 32 meV per atom below the crystal."]}, "run_times": {"this_property": ["r²SCAN relaxation in a fixed cell, 5 runs (8 atoms, 972 k-points, spin-polarised): from 9 s (1 step) to 17 s (3 steps) on 16 vCPUs (AMD EPYC), summing to 66 s.", "r²SCAN finite-difference Γ-point phonons with their ground state, 3 runs (8 atoms, 972 k-points, spin-polarised): 5.4 to 9.0 min each on 16 vCPUs (Intel Xeon), summing to 21 min.", "Together these used 5.9 vCPU-hours."]}}